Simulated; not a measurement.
{"property": "core-level binding energies and their shifts (XPS)", "surface": "hydroxylated α-Al₂O₃(0001), with 15.3 bridging OH per nm²", "species": "PCl3 (phosphorus trichloride), after a reaction on the surface. It is split into Cl2P (bonded to the surface's O) and HCl (with H from the slab, with no bond to the surface). Within the adsorbate 1 P–Cl bond opened. Within the slab 2 O–H bonds opened and 1 O–H bond formed.", "structure_from": "r²SCAN+rVV10 in our DFT code relaxed it, after a search with a learned potential. That search was for the whole adsorbate and met this product on the way, so other products may lie lower, and the barrier to it wasn't calculated. In that functional it lies at -1.07 eV from the clean slab and the free adsorbate.", "series": ["Core levels of the products of the adsorption of compounds of P on hydroxylated α-Al₂O₃(0001), with 15.3 bridging OH per nm², changing the ligands", "Core levels of the products of the adsorption of the compounds MCl3 on hydroxylated α-Al₂O₃(0001), with 15.3 bridging OH per nm², changing the central atom M", "Core levels of the products of the adsorption of PCl3 on hydroxylated crystalline oxides, changing the oxide", "Core levels of the products of the adsorption of PCl3 on the metals, nitrides and oxides that meet in selective deposition, changing the surface", "Core levels of the products of the adsorption of PCl3 on α-Al₂O₃(0001), changing how the surface is ended"], "slab": "The slab was cut from the bulk crystal, with 4 Al–O₃–Al layers, of which the lowest is held. Each outer Al was replaced by three H. Its back is bare and relaxed. Here its cell has 49 Al, 84 O, 21 H, P and 3 Cl in all, on 1.37 nm², which makes 0.73 of the added species per nm².", "definition": "A binding energy is the energy that takes one electron out of that atom's core shell, with the other electrons relaxed and the nuclei held, as in the main line of an X-ray photoelectron spectrum (XPS). It counts from the clean face's vacuum level, with the substrate's own lines held where they are on the clean face, as spectra are aligned in practice. A measured spectrum counts from the sample's Fermi level, and so lies several eV lower, so it's the distances between the lines here, the substrate's included, that compare with one. A shift is this line less the other, so that a positive one is a higher binding energy. Its initial-state part is the change in the depth of the shell's Kohn–Sham level without a hole, and its final-state part is the rest, which is negative where the hole is better screened. Satellites, multiplets and vibrations are left out.", "method": "Plane-wave PAW DFT in VASP 6.6.1, in r²SCAN, HSE06 and PBEsol, all on that one structure, with a cutoff of 450 eV, real-space projectors, Gaussian smearing of 0.05 eV, the Γ point, and the Coulomb kernel cut off across the vacuum. The PAW files are Al_GW, O, H, P_GW and Cl_GW. Each energy is the difference of two self-consistent total energies, with and without the hole (ΔSCF). The hole is spherical and has no spin, and the rest of the core is frozen. The runs have no spin. The electron leaves the slab. Our own classical correction turns the thin slab, with a hole in every cell, into a thick solid with one hole. It treats the hole as a charge in a layered dielectric (after Komsa and Pasquarello, Phys. Rev. Lett. 110, 095505, 2013), whose permittivity is the slab's own answer to a field in r²SCAN. With a hole the bands' fillings are held, with few or no empty bands, so VASP's warnings of too few bands and of their order are expected. The energy is minimised until a step gains under 3 meV, or for at most 16 steps (twice, if those still gain over 30), in PBEsol from the ground state's orbitals, and then in each other functional from the last one's. That aims at the state which grows out of the ground state, though where the hole pulls an empty level down, electrons can drift into it. Charges are Bader's, from critic2, and count the hole's own. They're only a rough guide to a shift, since a hole makes its atom's basin swell, and the border between two atoms of one element moves easily. So a species' gain of Bader electrons overstates what the hole draws from the slab, most of all where its atom is bonded to the surface. A bond here is a distance within about 0.4 Å of the sum of two covalent radii.", "scale": "The calculation gives only differences, so each functional is made to match one measured line of each element, which no shift depends on: P 2p3/2 at 137.04 eV in PH3 gas (our estimate from the 136.87 eV of Perry et al., 1974, on a later calibration); Cl 2p3/2 at 207.39 eV in HCl gas (as given by Beach, 1985); O 1s at 539.9 eV in H2O gas (as given by Ozaki et al., 2016); Al 2p3/2 at 72.7 eV from the Fermi level in aluminium (as given by Preobrajenski et al., 2021), with HSE06 made to match r²SCAN on AlCl3 gas instead. ", "known_errors": "Our lab check was on OH, water and small molecules on oxides, half of them on TiO₂. r²SCAN missed 14 measured shifts between two lines of one element in one sample by 0.30 eV on average, or 11% of their mean size (HSE06 by 0.31 eV and PBEsol by 0.29 eV), and by 1.1 at most, and had the right sign in 14 of the 14 of 0.2 eV or more. It missed 4 distances between lines of unlike elements by 0.34 eV on average, or 0.16% (HSE06 by 0.26 eV and PBEsol by 0.53 eV), and by 0.5 at most. That met our own marks. It had no case like this one, with such a species on this sort of substrate, so these values' errors may be larger. The scale of Al is set in a metallic crystal, and carries over to other materials less well. On such scales r²SCAN's binding energies of gases were off from measurements by -0.1 to +0.1 eV for Sn, -1.2 to -0.3 eV for Ti, -1.1 to -0.3 eV for Cr, +0.3 to +0.4 eV for Fe and +0.2 to +0.9 eV for Co (at most 0.3%), and no other element was tested. A distance between such a line and another element's has that error too, and shifts between like compounds should be surer. On the molecules by which we chose the PAW files, r²SCAN's shifts differed on average from those of all-electron PySCF, whose whole core relaxes, by 0.25 eV for P (7%; 6 molecules; 0.10 eV in the final-state part alone), 0.09 eV for Cl (3%; 7 molecules; 0.03 eV in the final-state part alone), 0.03 eV for O (2%; 8 molecules; 0.05 eV in the final-state part alone) and 0.15 eV for Al (6%; 6 molecules; 0.09 eV in the final-state part alone). In tests on a few insulators and semiconductors, a line moved by 0.03 eV on average and 0.16 at most with the holes twice as far apart, at the same coverage (21 holes, in PBEsol); by 0.03 eV on average and 0.10 at most with a thicker slab (9 holes, in PBEsol); by 0.01 eV on average and 0.08 at most with a finer k-mesh (15 holes, in PBEsol); by 0.03 eV on average and 0.13 at most with a cutoff of 600 eV and exact projectors (9 holes, in r²SCAN). Between our thin slabs of one compound, the distance of the substrate's own lines from each other varies by up to about 0.4 eV (0.7 in SrTiO₃). No shift of a surface species from a free molecule was checked against measurements, and such a one also has the error of the face's vacuum level. The lines are for this coverage, and include the field of the species in the other cells. In three PBEsol tests outside metals, a quarter of the coverage moved a line by 0.14 to 0.37 eV, or 14 to 27% of the species' change to the vacuum level. A line also depends on its structure: bonds 0.02 Å shorter moved one molecule's Hf 4f by 0.22 eV.", "substrate": {"about": "Its own lines are of a hole on one atom near the clean slab's middle, which is only 4 Å under its outermost atoms, moved by their initial-state shifts to the mean of that element's atoms there.", "binding_energy_eV": {"Al 2p3/2": {"r²SCAN": 77.52, "HSE06": 77.42, "PBEsol": 77.28}, "O 1s": {"r²SCAN": 534.24, "HSE06": 534.16, "PBEsol": 534.34}}, "standard_deviation_of_those_atoms'_levels_in_r²SCAN_eV": {"Al": 0.13, "O": 0.04}, "electronic_permittivity_in_the_slab's_middle_in_r²SCAN": 3.1, "change_of_the_vacuum_level_from_the_clean_face's_in_r²SCAN_eV": 1.3}, "lines": [{"line": "P 2p3/2", "atom": "P1", "which_is": "P in Cl2P, bonded to 2 Cl, and to O of the surface", "atoms_like_it_with_itself": 1, "bond_lengths_ang": {"Cl": [2.13, 2.16], "surface O": [1.56]}, "height_over_the_clean_face's_outermost_heavy_atom_ang": 1.9, "binding_energy_eV": {"r²SCAN": 137.17, "HSE06": 137.34, "PBEsol": 137.01}, "shifts": [{"from": "free PCl3's P bonded to 3 Cl", "eV": {"r²SCAN": -2.69, "HSE06": -2.65, "PBEsol": -2.72}, "initial-state_part_in_r²SCAN_eV": -1.71, "final-state_part_in_r²SCAN_eV": -0.98}], "in_r²SCAN": {"bader_charge_without_and_with_the_hole_e": [1.78, 1.49], "species'_gain_of_bader_electrons_with_the_hole": 0.46, "correction_for_the_hole's_images_already_included_eV": 2.43}}, {"line": "Cl 2p3/2", "atom": "Cl2", "which_is": "Cl in Cl2P, bonded to P", "atoms_like_it_with_itself": 2, "bond_lengths_ang": {"P": [2.16]}, "hydrogen_bonds": ["accepted from O, 2.31 Å from the H"], "height_over_the_clean_face's_outermost_heavy_atom_ang": 2.7, "binding_energy_eV": {"r²SCAN": 203.58, "HSE06": 203.56, "PBEsol": 203.58}, "shifts": [{"from": "free PCl3's Cl bonded to P", "eV": {"r²SCAN": -2.81, "HSE06": -2.84, "PBEsol": -2.8}, "initial-state_part_in_r²SCAN_eV": -1.71, "final-state_part_in_r²SCAN_eV": -1.1}], "in_r²SCAN": {"bader_charge_without_and_with_the_hole_e": [-0.54, 0.1], "species'_gain_of_bader_electrons_with_the_hole": 0.18, "range_of_the_like_atoms'_initial-state_shifts_from_this_one_eV": [0.0, 0.21], "correction_for_the_hole's_images_already_included_eV": 2.48}}, {"line": "Cl 2p3/2", "atom": "Cl3", "which_is": "Cl in HCl (which has no bond to the surface), bonded to H", "atoms_like_it_with_itself": 1, "bond_lengths_ang": {"H": [1.38]}, "hydrogen_bonds": ["accepted from O, 2.59 Å from the H", "donated to O, 1.50 Å from the H"], "height_over_the_clean_face's_outermost_heavy_atom_ang": 2.7, "binding_energy_eV": {"r²SCAN": 202.93, "HSE06": 202.93, "PBEsol": 202.93}, "shifts": [{"from": "free PCl3's Cl bonded to P", "eV": {"r²SCAN": -3.46, "HSE06": -3.47, "PBEsol": -3.45}, "initial-state_part_in_r²SCAN_eV": -3.05, "final-state_part_in_r²SCAN_eV": -0.41}], "in_r²SCAN": {"bader_charge_without_and_with_the_hole_e": [-0.56, 0.15], "species'_gain_of_bader_electrons_with_the_hole": 0.17, "correction_for_the_hole's_images_already_included_eV": 2.5}}, {"line": "O 1s", "atom": "O4", "which_is": "surface O bonded to Al, and to P of the species", "atoms_like_it_with_itself": 1, "bond_lengths_ang": {"Al": [1.93], "species P": [1.56]}, "hydrogen_bonds": ["accepted from O, 2.30 Å from the H"], "height_over_the_clean_face's_outermost_heavy_atom_ang": 0.3, "binding_energy_eV": {"r²SCAN": 535.98, "HSE06": 535.88, "PBEsol": 536.01}, "shifts": [{"from": "the substrate's own line", "eV": {"r²SCAN": 1.74, "HSE06": 1.72, "PBEsol": 1.67}, "initial-state_part_in_r²SCAN_eV": 1.81, "final-state_part_in_r²SCAN_eV": -0.07}], "in_r²SCAN": {"bader_charge_without_and_with_the_hole_e": [-1.55, -0.92], "correction_for_the_hole's_images_already_included_eV": 2.35}}], "agreement_of_the_functionals": {"shifts_whose_sign_they_agree_on": 4, "shifts_whose_sign_they_disagree_on": 0, "their_mean_span": "0.05 eV, or 2% of the shifts' mean size"}, "clean_face's_top_atoms'_binding_energies_in_r²SCAN_eV": ["O bonded to H and 2 Al, 0.0 Å deep: 535.89", "O bonded to 4 Al, 2.2 Å deep: 534.48"], "structure": {"about": "In Å, with z along the outward normal. The atoms with lines are numbered, and the rest of the species and the slab's nearest atoms follow.", "cell_ang": [[12.576, 0.0, 0.0], [-6.288, 10.891, 0.0], [0.0, 0.0, 20.0]], "atoms": ["P1 0.00 0.00 0.00", "Cl2 -1.77 -0.89 0.86", "Cl3 3.53 0.87 0.83", "O4 -0.32 0.17 -1.51", "H 3.01 0.79 -0.45", "Cl -0.37 1.93 0.82", "O 2.51 0.80 -1.86", "Al 0.06 -1.27 -2.75", "H 1.65 1.28 -1.88", "H -1.76 2.12 -1.00", "H -2.79 -0.01 -1.02", "Al -1.82 0.86 -3.15", "H 5.26 1.53 -0.99", "H 0.83 3.16 -1.01", "H 1.88 -1.53 -1.02", "O -2.92 -0.12 -1.96", "Al 3.67 1.90 -2.78", "H 4.85 -0.62 -1.79", "O -1.09 -2.38 -1.90", "O -1.96 2.28 -1.92", "O 5.18 1.41 -1.94", "O 1.60 -1.71 -1.92", "O 4.11 -1.25 -1.88", "H -0.84 -2.65 -1.02", "O -1.32 -0.74 -3.96", "O 1.15 -0.26 -3.96", "O 0.73 2.93 -1.94", "O 3.24 3.42 -1.89", "Al 2.76 -0.72 -3.09", "O -0.57 1.96 -4.00"]}, "run_times": ["the ground state of a slab in VASP, in PBEsol and then r²SCAN and then HSE06, with its answer to a field (158 atoms): 1,280 s on 16 vCPUs (AMD EPYC).", "a core hole of a slab in VASP, in PBEsol and then r²SCAN and then HSE06, 4 runs (158 atoms): 702 to 1,433 s each on 16 vCPUs (AMD EPYC, Intel Xeon)."]}